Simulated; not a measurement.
{"formula": "Ti8PtAg3", "space_group": "P4/mmm", "property": "optical response and colour of a metal", "method": {"name": "r²SCAN", "program": "dft", "known_error": "In our tests on 21 metals, its reflectance near 633 nm missed the measured one by 4 percentage points in the median, but by 19 to 28 in copper, TiN and AuAl₂, and in an earlier test by 38 in VN."}, "notes": ["The spectrum is that of independent particles, without local fields or spin–orbit coupling. The free electrons' damping isn't calculated, but taken as 0.1 eV. The transitions between bands are smeared by 0.1 eV, and their lifetimes, which would smooth peaks and dips, are left out.", "A reflectance is a flat surface's at normal incidence, and the colour is that of its mirror reflection in daylight. They and ε are means over polarisations. The film is free-standing and has that mean ε, and the sunlight is AM1.5G. The sphere is far smaller than the wavelength, and a value for a range is a mean over photon energy. The dip is the lowest clear local minimum from 390 to 750 nm, and its place is only rough.", "r²SCAN puts the filled d bands of Ag too high, so any transitions from them begin too low, in a true metal by some tenths of an eV.", "The lowest plasmon is taken as the first energy at which ε₁ rises through zero with an ε₂ under 2, or under 5 if that zero is sharp. The strongest peak of energy loss can lie far higher. Over 8 eV ε₁ often grazes zero, so the plasmon can be many eV wide, and another zero could have counted. Its energy hasn't been tested against measurement."], "structure": {"cell": {"a": 2.994, "c": 22.576}, "sites": [["Ti", "2g", 0, 0, 0.1566], ["Ti", "2g", 0, 0, 0.3316], ["Ti", "2h", 0.5, 0.5, 0.0761], ["Ti", "2h", 0.5, 0.5, 0.4125], ["Pt", "1a", 0, 0, 0], ["Ag", "1b", 0, 0, 0.5], ["Ag", "2h", 0.5, 0.5, 0.2434]], "relaxed_in": "r²SCAN", "starting_structure": "a guess, made by putting other elements into a structure that a learned potential had relaxed, and scaling its cell"}, "values": {"unscreened_plasma_energy_of_free_electrons_eV": 3.43, "least_unscreened_plasma_energy_over_polarisations_eV": 2.78, "polarisation_of_plasmon_and_onset": "across c", "lowest_plasmon_eV": 11.17, "interband_onset_eV": null, "reflectance_percent": {"450 nm": 59, "550 nm": 59, "633 nm": 59, "650 nm": 60}, "permittivity_at_633_nm": {"ε1": -1.3, "ε2": 28}, "dip_in_reflectance": {"wavelength_nm": 580, "reflectance_percent": 58}, "interband_ε2": {"0.5 eV": 41, "0.75 eV": 35, "1 eV": 36, "1.25 eV": 29, "1.5 eV": 38, "2 eV": 27, "3 eV": 12, "5 eV": 6.8}, "plasmonic_quality_−ε1/ε2_at_633_nm": 0.05, "colour_CIELAB": {"L*": 82, "a*": -2, "b*": 1, "C*": 2}, "sunlight_absorbed_by_an_opaque_piece_percent": 40, "daylight_through_a_10_nm_film_percent": 16, "width_of_hyperbolic_range_eV": 0.0, "absorption_of_a_small_sphere_in_water_um2_per_um3": {"400 to 700 nm": 14, "700 to 1350 nm": 3.9}, "mean_interband_ε2_from_800_to_2500_nm": 34}, "ground_state": {"method": "r²SCAN", "program": "dft", "energy_above_hull_meV_per_atom": 56, "magnetic_order": "none"}, "notes_on_the_results": {"notes": ["The free electrons' plasma energy is 3.43 eV (3.7 across c and 2.8 along c). The plasmon is given for light polarised across c, where the crystal conducts best. That polarisation's ε₁ first rises through zero at 0.56 eV, but with an ε₂ of 44 that is too damped to count as a plasmon. The lowest zero that is sharp, or has little loss, is the plasmon at 11.17 eV.", "Up to 8 eV, the mean ε₂ of the transitions between bands has a local peak of 39 at 1.5 eV. For light polarised across c, the ε₂ of the transitions between bands is already over 1 at 0.3 eV, the lowest energy that is looked at, so no onset is given. A clear window, in which it stays under 1 just above the plasmon, is looked for only where the plasmon lies under 5 eV.", "At 633 nm, depending on the polarisation, it reflects 61% across c and 56% along c, a contrast of 6 points by the unrounded values.", "The absorption of a small sphere of it in water has no strong, clear peak between 0.5 and 5 eV, but rises to 71 μm² per μm³ by 5 eV. The sphere's plasmon needs ε₁ near −3.5 and a small ε₂.", "From 5.34 eV to 5.91 eV, ε₁ is negative for one polarisation and positive for another, and that is the widest of several such stretches. But to count as hyperbolic it has to be larger in size than ε₂ in both, and no such range is 0.05 eV wide. Within that stretch it comes nearest at 5.64 eV, where ε is −3.1 + 7.8i across c and 1.5 + 6.8i along c."]}, "run_times": {"this_property": ["r²SCAN single point with independent-particle optics (12 atoms, 288 k-points, 144-point k-mesh for the optics, 194 bands, k·p interpolation between the k-points): 4.3 min on 4 vCPUs (Intel Xeon)."]}}